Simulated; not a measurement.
{"formula": "Ag2AuZn6", "space_group": "C2/c", "property": "Mössbauer parameters", "of": {"nucleus": "197Au"}, "method": {"name": "r²SCAN", "program": "dft", "known_error": "Those of linear gold(I) were 11 to 38% too small, and those of square-planar gold(III) up to 1.9 mm/s off, most of all where the measured one is near zero."}, "notes": ["Spin–orbit coupling is left out, which can move the gradients at and beside Au. In our tests it moved some heavy elements' by next to nothing, and Bi's in Bi₂Se₃ by over half.", "The line was fitted to shifts from −1.47 to +2.45 mm/s, so one outside that range may be further off."], "structure": {"cell": {"a": 12.584, "b": 9.282, "c": 4.741, "beta": 97.59}, "sites": [["Ag", "8f", 0.1713, 0.1258, 0.0788], ["Au", "4e", 0, 0.3599, 0.25], ["Zn", "8f", 0.0567, 0.1207, 0.5365], ["Zn", "8f", 0.1078, 0.3801, 0.801], ["Zn", "8f", 0.2188, 0.3738, 0.3726]], "relaxed_in": "r²SCAN", "starting_structure": "a calculated one from the Alexandria database"}, "values": {"sites": {"Au": {"isomer_shift_mm_per_s": null, "quadrupole_splitting_mm_per_s": -1.17, "Vzz_1e21_V_per_m2": -10.7, "asymmetry": 0.46, "Vzz_axis": "at 61° to its shortest bond (to Zn)"}}}, "ground_state": {"method": "r²SCAN", "program": "dft", "energy_above_hull_meV_per_atom": 69, "magnetic_order": "none"}, "notes_on_the_results": {"notes": ["The parameters are for atoms at rest. Velocities are for the γ ray of 77.3 keV. The splitting has the sign of eQVzz, for the ground level's tabulated quadrupole moment Q of +547 mb (Stone, IAEA, INDC(NDS)-0833, 2021).", "At Au the isomer shift comes out as +2.89 mm/s.", "At Au, a coarser mesh of k-points changes the quadrupole splitting by 0.07 mm/s.", "By Löwdin's projections in the DFT code, Au's d orbitals hold 9.76 electrons, and dxy + dx²−y² − (dxz + dyz)/2 − dz² is 0.00, with z along the axis of Vzz. These counts move charge from anions to cations, so they compare only between sites with like neighbours, and to about 0.03 electron. A positive imbalance makes Vzz more positive, but uneven p orbitals, which aren't counted, often outweigh it.", "The isomer shift is against a source in Pt, from the density at the nucleus by a straight line that is fitted to the measured shifts of 12 sites. It misses those by nearly a fifth of their range, so the shift isn't given as a value."]}, "run_times": {"this_property": ["r²SCAN single point with electric field gradients (18 atoms, 704 k-points): 52 s on 16 vCPUs (Intel Xeon).", "r²SCAN single point with electric field gradients on a coarser k-mesh as a check (18 atoms, 384 k-points): 64 s on 4 vCPUs (Intel Xeon).", "r²SCAN single point (18 atoms, 320 k-points): 38 s on 16 vCPUs (Intel Xeon).", "Together these used 28 vCPU-minutes."]}}